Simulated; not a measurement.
{"formula": "Ba2Ru2Ge2N", "space_group": "C2/m", "property": "plasma frequency and Fermi velocity", "method": {"name": "r²SCAN", "program": "The DFT code and BoltzTraP2 26.3.1", "known_error": "In our tests on 28 metals, its plasma frequencies missed the measured ones by 13% in the median and were mostly too high, most of all in the magnets Fe and FeSn, at 1.7 and 2.6 times the measured."}, "notes": ["BoltzTraP2 interpolated the bands from 418 irreducible k-points. The sums over the Fermi surface are at 300 K, without spin–orbit coupling. The plasma frequency is Drude's, unscreened. All electrons are taken to have one mean free path λ, which isn't calculated. Correlations that make electrons heavier are left out."], "structure": {"cell": {"a": 11.817, "b": 4.158, "c": 7.739, "beta": 123.96}, "sites": [["Ba", "4i", 0.4425, 0, 0.6876], ["Ru", "4i", 0.1763, 0, 0.0614], ["Ge", "4i", 0.1992, 0, 0.7652], ["N", "2a", 0, 0, 0]], "relaxed_in": "r²SCAN", "starting_structure": "a calculated one from the Alexandria database"}, "values": {"plasma_frequency_eV": 3.1, "rms_fermi_velocity_1e5_m_per_s": 4.72, "resistivity_times_mean_free_path_1e-16_ohm_m2": 25.7, "lowest_plasma_frequency_eV": 1.84, "highest_plasma_frequency_eV": 4.15, "resistivity_times_mean_free_path_along_best_axis_1e-16_ohm_m2": 14.6, "resistivity_times_mean_free_path_along_worst_axis_1e-16_ohm_m2": 66.9}, "ground_state": {"method": "r²SCAN", "program": "dft", "energy_above_hull_meV_per_atom": 0, "magnetic_order": "none"}, "notes_on_the_results": {"notes": ["The plasma frequency is 4.15 eV along b, 2.87 at 11° from the normal to the bc plane and 1.84 at 11° from c, with a root mean square of 3.10. On their own k-mesh, these sums have 0.37 states per eV and atom at the Fermi level.", "The resistivity times λ is 14.6 × 10⁻¹⁶ Ω m² along b, 30.1 at 12° from the normal to the bc plane and 66.9 at 12° from c, with a harmonic mean of 25.7."]}, "run_times": {"this_property": ["r²SCAN single point with band energies, 3 runs (7 atoms, 288 k-points): from 11 s (bands at 418 k-points) to 12 s (bands at 320 k-points) on 16 vCPUs (AMD EPYC), summing to 35 s.", "BoltzTraP2, band interpolation and Boltzmann transport, 2 runs (7 atoms): 3 s (3 bands, 128 irreducible k-points) and 4 s (4 bands, 418 irreducible k-points) on 4 vCPUs (AMD EPYC).", "Together these used 9.8 vCPU-minutes."]}}